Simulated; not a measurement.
{"formula": "ZrTiO4", "space_group": "I4_1/a", "property": "Bader charges", "method": {"name": "r²SCAN, with Bader's analysis of the density", "program": "our DFT code", "known_error": "In our tests on over 100 crystals, our DFT code's and VASP's mean charges of an element differed by 0.01 e in the median, and by about 0.3 e at most, in perchlorates, where our DFT code's match a calculation with all the electrons."}, "notes": ["A Bader charge is not an oxidation state: in a salt it's usually smaller, and in an alloy it also counts how the atoms share the space.", "Our own script averages the atoms' charges, and gives any maximum of the density on a bond between two like atoms of a non-metal or metalloid to those atoms.", "The remaining notes are on the crystal's structure and ground state.", "In a wide-gap oxide of Ti, V, Nb, Ta, Mo or W, the gap in r²SCAN is typically 0 to 15% below the measured edge of absorption, by our tests."], "structure": {"origin_choice": 2, "cell": {"a": 4.961, "c": 10.485}, "sites": [["Zr", "4a", 0, 0.25, 0.125], ["Ti", "4b", 0, 0.25, 0.625], ["O", "16f", 0.1858, 0.0157, 0.2888]], "relaxed_in": "r²SCAN", "starting_structure": "a calculated one from the Alexandria database"}, "values": {"mean_charges_e": {"Zr": 2.73, "Ti": 2.31, "O": -1.26}, "mean_basin_volumes_Å3": {"Zr": 9.7, "Ti": 7.3, "O": 11.9}}, "ground_state": {"method": "r²SCAN", "program": "our DFT code", "energy_above_hull_meV_per_atom": 13, "magnetic_order": "none"}, "notes_on_the_results": {"notes": ["The remaining notes are on the crystal's structure and ground state.", "Another structure of this formula, one from Alexandria in space group P2/c, lies 8 meV per atom below the crystal."]}, "run_times": {"this_property": ["Our DFT code, r²SCAN single point with Bader charges (12 atoms, 288 k-points): 8 s on 4 vCPUs (AMD EPYC)."]}}